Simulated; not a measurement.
{"formula": "PbTiO3", "space_group": "R-3", "property": "Bader charges", "method": {"name": "r²SCAN, with Bader's analysis of the density", "program": "our DFT code", "known_error": "In our tests on over 100 crystals, our DFT code's and VASP's mean charges of an element differed by 0.01 e in the median, and by about 0.3 e at most, in perchlorates, where our DFT code's match a calculation with all the electrons."}, "notes": ["A Bader charge is not an oxidation state: in a salt it's usually smaller, and in an alloy it also counts how the atoms share the space.", "Our own script averages the atoms' charges, and gives any maximum of the density on a bond between two like atoms of a non-metal or metalloid to those atoms.", "The values leave out spin–orbit coupling.", "The remaining notes are on the crystal's structure and ground state.", "The gap in r²SCAN is typically 20 to 30% too narrow, by our tests."], "caution": "The crystal's structure or ground state is in some doubt; see the notes after the results.", "structure": {"cell": {"a": 5.164, "c": 21.246}, "sites": [["Pb", "6c", 0, 0, 0.1052], ["Ti", "6c", 0, 0, 0.3327], ["O", "18f", 0, 0.3693, 0.9495]], "relaxed_in": "r²SCAN", "starting_structure": "a calculated one from the Open Quantum Materials Database"}, "values": {"mean_charges_e": {"Pb": 1.34, "Ti": 2.35, "O": -1.23}, "mean_basin_volumes_Å3": {"Pb": 29.3, "Ti": 6.8, "O": 14.6}}, "ground_state": {"method": "r²SCAN", "program": "our DFT code", "energy_above_hull_meV_per_atom": 20, "magnetic_order": "none"}, "notes_on_the_results": {"notes": ["The basins leave out 2% of the cell, where the density is under 0.001 electrons per bohr³.", "The remaining notes are on the crystal's structure and ground state.", "The crystal's relaxation moved far from the starting structure.", "The crystal lies 20 meV per atom above another structure of this formula, a measured one (COD 2107521) in space group P4mm."]}, "run_times": {"this_property": ["Our DFT code, r²SCAN single point with Bader charges (10 atoms, 245 k-points): 13 s on 4 vCPUs (AMD EPYC)."]}}